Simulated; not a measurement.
{"material": "Hf0.5Zr0.5O2 with Al on 12.5% of the cation sites and Nb on 12.5% of the cation sites, stress-free", "series": ["Hf0.5Zr0.5O2 with n Al on cation sites and n Nb on cation sites, in a cell of 32 formula units, stress-free: the number n changes", "Fluorite oxides with 4 Al on cation sites and 4 Nb on cation sites, in a cell of 32 formula units, stress-free: the host changes", "Hf0.5Zr0.5O2 with 4 X on cation sites and 4 Nb on cation sites, in a cell of 32 formula units, stress-free: the element X changes"], "method": "Plane-wave PAW DFT in our DFT code, with static nuclei, in a neutral periodic cell of 32 formula units, Hf12Zr12Al4Nb4O64. Structures were searched with the learned potential PET-MAD, which also proposed the steps, and relaxed on r²SCAN+rVV10's forces at the k-point (¼, ¼, ¼). Values in r²SCAN, PBEsol and LDA are each relaxed again in that functional, on its own lattice, and HSE06's are single points on the r²SCAN+rVV10 structures. Energies, gaps and charges are taken on four k-points that include Γ, after a search for lower electronic states, which also tries spin in the main method, and in the others if the gap is narrow. A gap is between the last filled and the first empty level there, a defect's included. The smooth cutoff is centred at 570 eV, or 510 eV in HSE06. The cell's edges are free and its angles held, but for the monoclinic phase's own. The polar phase's long axis is a, its polar and spacer layers alternate along b, and its polar axis is c. Space groups are those of the pure oxides. Each phase was tested for a plateau by relaxing its atoms further, towards 0.001 eV/Å, and then its cell if they moved, and any fall of over 0.5 meV per formula unit was kept. The cations are in one fixed quasi-random arrangement. Coordinations are Hoppe's effective ones, with their weighted bond lengths. The search for the tetragonal phase leans against forms in which Hf and Zr lose their eighth bond, and of two searches for a sevenfold phase, one that keeps it whole is preferred to one that half collapses. Two cells' levels are lined up by the mean electrostatic potential at their O atoms. There is no vibrational, surface or interface energy.", "known_errors": ["The checks against measurements give mean differences, for r²SCAN+rVV10 unless another method is named. Our marks were set beforehand. A value's is in brackets, and changes between compositions or stresses have to be within 50% of their size, with 80% going the right way.", "The polar phase's lattice constants, against measured ones of HfO2 with Ce, Y or Zr and of ZrO2: 0.6% off on 16 values (mark 1%). This met our marks.", "The HSE06 gap, against a film of Hf0.5Zr0.5O2: 6% too high on 1 value (mark 10%). This met our marks.", "The tetragonal phase's energy over the monoclinic's at 0 K, against the heats of that change in hot HfO2 and ZrO2: 28% too high on 2 values (mark 30%); the change is 98% off. This missed our marks.", "Whether the dopants with which one lab found a high remanent polarisation (Y, La, Sr, Ba, Nd, Sm and Er) favour polar over monoclinic HfO2, at 6.25%, more than those with a low one (Al, Ga, In, Mg, Co and Ni): 42 of 42 pairs go the right way. This met our marks. The order within either group wasn't tested.", "Which way HfO2's phases move with more Y, Sr, Ba, Mg or Ce, against experiment: 5 of 6 go the right way. This met our marks. The wrong one is Mg's.", "Other dopants weren't checked, nor the effects of vacancies or strain.", "VASP's r²SCAN+rVV10 differs by 6% on 23 energies (of 36 meV per formula unit on average).", "In undoped crystals, on 33 energies (of 47 meV per formula unit on average), the differences from the RPA are 6% for r²SCAN+rVV10, 33% for r²SCAN, 13% for PBEsol, 35% for LDA and 50% for HSE06.", "A doped cell's stress-free phases are searched twice, the second time harder. So a lower form may remain.", "Another quasi-random arrangement of the dopants changed 84 energies between phases by 24% on average, and 28 meV per formula unit at most."], "doubts": ["Some of these results are doubtful; see the notes after them."], "energy_over_the_polar_phase_meV_per_formula_unit": {"monoclinic (P2₁/c)": {"r²SCAN+rVV10": -45.0, "r²SCAN": -53.5, "PBEsol": -60.3, "LDA": -53.7, "HSE06": -63.6, "methods_agree_on_the_sign": "yes"}, "antipolar orthorhombic (Pbca)": {"r²SCAN+rVV10": 23.2, "r²SCAN": 36.5, "PBEsol": 20.3, "LDA": 12.5, "HSE06": 41.9, "methods_agree_on_the_sign": "yes"}, "non-polar orthorhombic (Pbcn)": {"r²SCAN+rVV10": 13.5, "r²SCAN": -12.8, "PBEsol": 15.8, "HSE06": -31.5, "methods_agree_on_the_sign": "no among these, but there is no value in LDA"}}, "lowest_of_these": {"r²SCAN+rVV10": "monoclinic", "r²SCAN": "monoclinic", "PBEsol": "monoclinic", "LDA": "monoclinic", "HSE06": "monoclinic"}, "r²SCAN+rVV10_over_the_polar_phase_in_two_other_quasi_random_arrangements_searched_once_meV_per_formula_unit": [{"monoclinic": -32.2, "antipolar": 26.1, "tetragonal": -21.4, "Pbcn": 4.1}, {"monoclinic": -33.1, "antipolar": 44.0, "tetragonal": -15.6, "Pbcn": 10.6}], "changes": {"from": "Hf0.5Zr0.5O2, stress-free", "the monoclinic (P2₁/c) phase's energy over the polar phase's, in meV per formula unit": {"r²SCAN+rVV10": -6.1, "r²SCAN": 2.2, "PBEsol": -3.9, "LDA": -9.5, "HSE06": 2.0, "methods_agree_on_the_sign": "no"}, "the antipolar orthorhombic (Pbca) phase's energy over the polar phase's, in meV per formula unit": {"r²SCAN+rVV10": 40.0, "r²SCAN": 49.5, "PBEsol": 34.3, "LDA": 28.4, "HSE06": 52.4, "methods_agree_on_the_sign": "yes"}, "the non-polar orthorhombic (Pbcn) phase's energy over the polar phase's, in meV per formula unit": {"r²SCAN+rVV10": -74.8, "r²SCAN": -59.3, "PBEsol": -69.7, "HSE06": -51.0, "methods_agree_on_the_sign": "yes among these, but there is no value in LDA"}, "the polar phase's gap, in eV": {"r²SCAN+rVV10": -1.11, "r²SCAN": -1.03, "PBEsol": -0.96, "LDA": -1.07, "HSE06": -1.13, "methods_agree_on_the_sign": "yes"}, "the polar phase's last filled and first empty levels, in eV": {"HSE06": [0.23, -0.9]}}, "phases": {"polar orthorhombic (Pca2₁)": {"search": "PET-MAD relaxed 51 starts, of which 51 kept this phase, and r²SCAN+rVV10 refined 4.", "r²SCAN+rVV10": {"a_b_c_A": [5.291, 4.957, 5.025], "volume_per_cation_site_A3": 32.95, "by_element": {"Al": {"coordination": 5.4, "bond_A": 1.929, "bader_charge_e": 2.6}, "Hf": {"coordination": 6.4, "bond_A": 2.112, "bader_charge_e": 2.73}, "Zr": {"coordination": 6.3, "bond_A": 2.122, "bader_charge_e": 2.69}, "Nb": {"coordination": 5.9, "bond_A": 2.011, "bader_charge_e": 2.87}, "O": {"coordination": 3.1, "bond_A": 2.075, "bader_charge_e": -1.36}}, "mean_anion_shifts_from_fluorite_A": {"tetragonal_along_a": 0.414, "polar_along_c": 0.213, "antipolar_along_c": 0.276}, "rms_shift_from_the_pure_phase_A": 0.2}, "r²SCAN": {"a_b_c_A": [5.341, 4.965, 5.046]}, "PBEsol": {"a_b_c_A": [5.275, 4.955, 5.017]}, "LDA": {"a_b_c_A": [5.196, 4.918, 4.966]}, "gap_eV": {"r²SCAN+rVV10": 3.47, "r²SCAN": 3.55, "PBEsol": 3.07, "LDA": 2.98, "HSE06": 4.59}}, "monoclinic (P2₁/c)": {"search": "PET-MAD relaxed 51 starts, of which 51 kept this phase, and r²SCAN+rVV10 refined 2.", "r²SCAN+rVV10": {"a_b_c_A": [5.295, 5.052, 5.08], "angles_deg": [90.0, 90.0, 98.3], "volume_per_cation_site_A3": 33.62, "by_element": {"Al": {"coordination": 5.2, "bond_A": 1.922, "bader_charge_e": 2.6}, "Hf": {"coordination": 6.6, "bond_A": 2.118, "bader_charge_e": 2.72}, "Zr": {"coordination": 6.5, "bond_A": 2.121, "bader_charge_e": 2.68}, "Nb": {"coordination": 6.2, "bond_A": 2.024, "bader_charge_e": 2.88}, "O": {"coordination": 3.2, "bond_A": 2.084, "bader_charge_e": -1.35}}}, "r²SCAN": {"a_b_c_A": [5.319, 5.069, 5.087], "angles_deg": [90.0, 90.0, 98.4]}, "PBEsol": {"a_b_c_A": [5.278, 5.048, 5.087], "angles_deg": [90.0, 90.0, 98.7]}, "LDA": {"a_b_c_A": [5.221, 5.004, 5.056], "angles_deg": [90.0, 90.0, 98.7]}, "gap_eV": {"r²SCAN+rVV10": 3.31, "r²SCAN": 3.4, "PBEsol": 2.89, "LDA": 2.86, "HSE06": 4.4}, "last_filled_and_first_empty_levels'_shifts_from_the_polar_phase_eV": {"HSE06": [0.02, -0.17]}}, "antipolar orthorhombic (Pbca)": {"search": "PET-MAD relaxed 51 starts, of which 51 kept this phase, and r²SCAN+rVV10 refined 6.", "r²SCAN+rVV10": {"a_b_c_A": [5.175, 4.946, 5.021], "volume_per_cation_site_A3": 32.13, "by_element": {"Al": {"coordination": 5.2, "bond_A": 1.942, "bader_charge_e": 2.6}, "Hf": {"coordination": 6.8, "bond_A": 2.128, "bader_charge_e": 2.73}, "Zr": {"coordination": 6.7, "bond_A": 2.138, "bader_charge_e": 2.69}, "Nb": {"coordination": 6.6, "bond_A": 2.044, "bader_charge_e": 2.87}, "O": {"coordination": 3.3, "bond_A": 2.093, "bader_charge_e": -1.36}}}, "r²SCAN": {"a_b_c_A": [5.185, 4.96, 5.037]}, "PBEsol": {"a_b_c_A": [5.173, 4.939, 5.013]}, "LDA": {"a_b_c_A": [5.133, 4.901, 4.969]}, "gap_eV": {"r²SCAN+rVV10": 3.27, "r²SCAN": 3.26, "PBEsol": 2.87, "LDA": 2.9, "HSE06": 4.37}, "last_filled_and_first_empty_levels'_shifts_from_the_polar_phase_eV": {"HSE06": [-0.03, -0.25]}}, "tetragonal (P4₂/nmc)": {"search": "PET-MAD relaxed 27 starts, of which 0 kept this phase, and r²SCAN+rVV10 refined 2.", "not_found": "In r²SCAN+rVV10 it relaxed to a structure nearer to the polar phase. It ended 0.33 Å rms from the pure polar phase, with 4 atoms over 0.7 Å from its sites, and 45% of the way to the Pbcn phase. That end lies at -29.9 meV per formula unit from the polar phase."}, "non-polar orthorhombic (Pbcn)": {"search": "PET-MAD relaxed 51 starts, of which 51 kept this phase, and r²SCAN+rVV10 refined 2.", "r²SCAN+rVV10": {"a_b_c_A": [5.614, 4.874, 5.113], "volume_per_cation_site_A3": 34.98, "by_element": {"Al": {"coordination": 5.5, "bond_A": 1.938, "bader_charge_e": 2.6}, "Hf": {"coordination": 5.7, "bond_A": 2.071, "bader_charge_e": 2.73}, "Zr": {"coordination": 5.7, "bond_A": 2.087, "bader_charge_e": 2.7}, "Nb": {"coordination": 5.5, "bond_A": 1.978, "bader_charge_e": 2.89}, "O": {"coordination": 2.8, "bond_A": 2.044, "bader_charge_e": -1.36}}}, "r²SCAN": {"a_b_c_A": [5.666, 4.869, 5.139]}, "PBEsol": {"a_b_c_A": [5.627, 4.866, 5.114]}, "gap_eV": {"r²SCAN+rVV10": 3.71, "r²SCAN": 3.75, "PBEsol": 3.29, "HSE06": 4.82}, "last_filled_and_first_empty_levels'_shifts_from_the_polar_phase_eV": {"HSE06": [-0.22, 0.01]}}}, "r²SCAN+rVV10_structure_of_the_polar_phase": {"cell_A": [[10.582, 0.0, 0.0], [0.0, 9.913, 0.0], [0.0, 0.0, 10.05]], "fractional_positions": {"Al": "0.0366 0.0024 0.0086; 0.4690 0.2581 0.2772; 0.5282 0.4943 0.5154; 0.8081 0.7751 0.9977", "Hf": "0.0140 0.0112 0.4934; 0.9836 0.2360 0.7498; 0.0083 0.5065 0.4971; 0.9836 0.7487 0.2419; 0.2675 0.2515 0.5019; 0.2592 0.7447 0.5001; 0.4851 0.2394 0.7483; 0.5150 0.5030 0.0037; 0.4821 0.7358 0.2521; 0.7278 0.9968 0.7577; 0.7676 0.2380 0.9926; 0.7619 0.2377 0.4951", "Zr": "0.9880 0.2370 0.2430; 0.0150 0.5072 0.0020; 0.9789 0.7508 0.7480; 0.2437 0.0110 0.2484; 0.2302 0.0090 0.7507; 0.2715 0.2410 0.0023; 0.2281 0.5057 0.7473; 0.2661 0.7440 0.9918; 0.5147 0.0029 0.0098; 0.5127 0.0162 0.4882; 0.7356 0.0051 0.2431; 0.7596 0.7402 0.4922", "Nb": "0.2320 0.5110 0.2504; 0.4825 0.7335 0.7413; 0.7121 0.4943 0.2563; 0.7316 0.5117 0.7526", "O": "0.1475 0.1427 0.1254; 0.1142 0.1484 0.3741; 0.1364 0.1466 0.6242; 0.0997 0.1326 0.8787; 0.0676 0.4137 0.1813; 0.1808 0.4154 0.4222; 0.0639 0.4051 0.6704; 0.1834 0.4059 0.9271; 0.1475 0.6408 0.1286; 0.0993 0.6425 0.3722; 0.1337 0.6423 0.6217; 0.1032 0.6426 0.8741; 0.0731 0.9101 0.1687; 0.1798 0.9098 0.4214; 0.0689 0.9079 0.6650; 0.1807 0.9097 0.9277; 0.4044 0.1289 0.1339; 0.3648 0.1251 0.3742; 0.3852 0.1035 0.6246; 0.3593 0.1052 0.8777; 0.3148 0.3542 0.1904; 0.4336 0.3600 0.4354; 0.3168 0.3398 0.6816; 0.4348 0.3422 0.9252; 0.3866 0.6034 0.1209; 0.3368 0.6234 0.3578; 0.4018 0.6071 0.6070; 0.3555 0.6068 0.8651; 0.3292 0.8530 0.1590; 0.4223 0.8503 0.4191; 0.3147 0.8310 0.6823; 0.4358 0.8368 0.9115; 0.6570 0.1254 0.1090; 0.6066 0.1572 0.3630; 0.6354 0.1358 0.6220; 0.6037 0.1337 0.8725; 0.5629 0.3870 0.1852; 0.6774 0.4117 0.4298; 0.5693 0.4067 0.6742; 0.6833 0.4098 0.9185; 0.6378 0.6256 0.1362; 0.5908 0.6289 0.3865; 0.6418 0.6365 0.6289; 0.5876 0.6263 0.8598; 0.5685 0.9007 0.1813; 0.6756 0.9094 0.4239; 0.5608 0.8905 0.6717; 0.6876 0.8889 0.9264; 0.9081 0.1137 0.0997; 0.8631 0.1086 0.3634; 0.8883 0.1162 0.6115; 0.8443 0.1245 0.8513; 0.8153 0.3579 0.1738; 0.9256 0.3422 0.4235; 0.8098 0.3561 0.6750; 0.9291 0.3515 0.9188; 0.8983 0.6343 0.0974; 0.8464 0.6046 0.3549; 0.8825 0.6067 0.6189; 0.8328 0.6372 0.8628; 0.8196 0.8469 0.1655; 0.9258 0.8443 0.4180; 0.8181 0.8484 0.6625; 0.9395 0.8688 0.9215"}}, "notes_on_the_results": {"doubts": ["In LDA, the Pbcn phase relaxed to a structure nearer to the polar phase. It ended 0.15 Å rms from the pure polar phase, with 0 atoms over 0.7 Å from its sites, and 15% of the way to the Pbcn phase."]}, "run_times": ["one phase's search with PET-MAD, and its r²SCAN+rVV10 relaxations in our DFT code, 20 runs (96 atoms): 146 to 936 s each on 8 vCPUs (AMD EPYC).", "tighter r²SCAN+rVV10 relaxations of the phases in our DFT code, 14 runs (96 atoms): 63 to 171 s each on 8 vCPUs (AMD EPYC, Intel Xeon).", "r²SCAN+rVV10 single points in our DFT code, with a search for lower electronic states and Bader charges (96 atoms): 844 s on 16 vCPUs (AMD EPYC).", "the phases, bands and saddle relaxed again in r²SCAN, in our DFT code, with steps from PET-MAD (96 atoms): 632 s on 8 vCPUs (AMD EPYC).", "tighter r²SCAN relaxations of the phases in our DFT code (96 atoms): 263 s on 8 vCPUs (AMD EPYC).", "r²SCAN single points in our DFT code, with a search for lower electronic states (96 atoms): 179 s on 16 vCPUs (AMD EPYC).", "the phases, bands and saddle relaxed again in PBEsol, in our DFT code, with steps from PET-MAD (96 atoms): 471 s on 8 vCPUs (AMD EPYC).", "tighter PBEsol relaxations of the phases in our DFT code (96 atoms): 146 s on 8 vCPUs (AMD EPYC).", "PBEsol single points in our DFT code, with a search for lower electronic states (96 atoms): 68 s on 16 vCPUs (Intel Xeon).", "the phases, bands and saddle relaxed again in LDA, in our DFT code, with steps from PET-MAD (96 atoms): 1,249 s on 8 vCPUs (AMD EPYC).", "tighter LDA relaxations of the phases in our DFT code (96 atoms): 427 s on 8 vCPUs (Intel Xeon).", "LDA single points in our DFT code, with a search for lower electronic states (96 atoms): 45 s on 16 vCPUs (AMD EPYC).", "HSE06 single points in our DFT code, with a search for lower electronic states (96 atoms): 54 s on one H200.", "r²SCAN+rVV10 single points in our DFT code, with a search for lower electronic states, 3 runs (96 atoms): 92 to 118 s each on 16 vCPUs (AMD EPYC).", "HSE06 single points in our DFT code, with a search for lower electronic states, 4 runs (96 atoms): 16 to 96 s each on one H100."]}